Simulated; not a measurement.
{"formula": "KTlTeSe4", "space_group": "Cm", "property": "spin–orbit splittings at the band edges", "method": {"name": "r²SCAN with spin–orbit coupling", "program": "dft", "known_error": "In our tests on 11 semiconductors with no atom heavier than tellurium, r²SCAN's split-off energies were typically 5% under the measured ones (in Carrier and Wei, arXiv:cond-mat/0403409), while its gaps are usually too narrow, and its spin splittings have had only one test against measurement (Sakano et al., arXiv:1205.3005)."}, "notes": ["The bands, and so the gap, were made self-consistent with spin–orbit coupling, with no atom moved.", "Coordinates of k are in the reciprocal axes of the conventional cell.", "The remaining notes are on the crystal's structure and ground state.", "Without spin–orbit coupling, a narrow gap in r²SCAN+rVV10 of a compound of Sb, Te, Hg or Tl can be too wide as well as too narrow."], "values": {"r²SCAN_gap_without_the_coupling_eV": 0.83, "r²SCAN_gap_with_the_coupling_eV": 0.78, "valence_top_at": "near k = (0.19, 0.33, −0.31)", "conduction_bottom_at": "near k = (1, 0.46, −0.5)", "valence_spin_splitting_meV": 41, "conduction_spin_splitting_meV": 31}, "structure": {"cell": {"a": 10.56, "b": 8.381, "c": 5.172, "beta": 116.09}, "sites": [["K", "2a", 0, 0, 0], ["Tl", "2a", 0.3572, 0, 0.6636], ["Te", "2a", 0.6732, 0, 0.3159], ["Se", "4b", 0.0794, 0.2597, 0.5747], ["Se", "4b", 0.2603, 0.2548, 0.0566]], "relaxed_in": "r²SCAN+rVV10", "starting_structure": "a guess, made by putting other elements into another crystal's structure, and relaxing or resizing it with learned potentials"}, "ground_state": {"method": "r²SCAN+rVV10", "program": "dft", "energy_above_hull_meV_per_atom": 1, "magnetic_order": "none"}, "notes_on_the_results": {"notes": ["Without the coupling, neither edge is a threefold level that lies clear of the other bands, so no split-off energy is given.", "Spins at the valence edge: the band's two branches lie 41 meV apart. The edge is a valley away from the k-points at which time reversal makes them meet, so it has no linear coefficient. Of such points the band comes nearest to the edge at Γ, 16 meV lower, near which its branches part by 2αk, with α of 0.13 eV Å along [0 1 0] and next to nothing across it.", "Spins at the conduction edge: the band's two branches lie 31 meV apart, with their spins roughly along [2 0 3]. The edge is a valley away from the k-points at which time reversal makes them meet, so it has no linear coefficient. Of such points the band comes nearest to the edge at the zone-boundary point k = (1, 0, −0.5), 250 meV higher, near which its branches part by 2αk, with α of 0.17 eV Å along [0 1 0], 0.12 roughly along [3 0 1], and next to nothing at right angles to both."]}, "run_times": {"this_property": ["r²SCAN single point, 2 runs (7 atoms): 14 s (45 k-points) and 35 s (180 k-points) on 4 vCPUs (Intel Xeon).", "r²SCAN single point with band energies (7 atoms, 120 k-points, bands at 190 k-points): 11 s on 16 vCPUs (AMD EPYC).", "r²SCAN single point with band energies, 2 runs (7 atoms, 120 k-points): 39 s (bands at 51 k-points) and 48 s (bands at 85 k-points) on 4 vCPUs (Intel Xeon).", "r²SCAN+SOC single point with band energies (7 atoms, 90 k-points, with a search for the band edges over many further k-points): 50 s on 16 vCPUs (Intel Xeon).", "Together these used 25 vCPU-minutes."]}}